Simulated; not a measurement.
{"formula": "KEu(SO4)2", "space_group": "P-1", "property": "band gap", "method": {"name": "HSE06, without phonons or spin–orbit coupling", "program": "dft", "known_error": "We have no test on trivalent europium, whose empty 4f level may set the gap, and in our tests on three chalcogenides of divalent europium, whose gaps start from 4f levels, HSE06 was 1 to 1.5 eV narrower than the measured gap."}, "notes": ["The least direct gap is taken within one spin.", "HSE06's band edges were sought on its k-mesh, at points where the ground state's bands lie at or near their edges, and where its own levels pointed to a narrower gap. So a place that symmetry doesn't fix is usually taken from those bands, and is only rough.", "HSE06 with spin–orbit coupling isn't set up here for magnets.", "Spin–orbit coupling, which is left out, splits a partly filled f shell, and may change this gap markedly.", "Coordinates of k are in the reciprocal axes of the conventional cell.", "The remaining notes are on the crystal's structure and ground state.", "r²SCAN puts Eu's filled 4f levels too high, which narrows the gap of a compound of divalent Eu or closes it, and its volume can be 5% too small. It also binds trivalent Eu too weakly, by about 0.6 eV for each Eu atom beyond its usual error, in our test against measurement.", "r²SCAN can choose the wrong magnetic order, or give one to a crystal that really has none."], "caution": "The crystal's structure or ground state is in some doubt; see the notes after the results.", "values": {"band_gap_eV": 2.74, "gap_type": "indirect", "valence_top_at": "zone-boundary point k = (0, 0, 0.5)", "conduction_bottom_at": "zone-boundary point k = (0.5, 0.5, 0)", "least_direct_gap_eV": 2.78, "least_direct_gap_at": "near k = (0.37, 0.08, 0.25)", "band_gap_with_spin_orbit_eV": null}, "structure": {"cell": {"a": 5.477, "b": 6.883, "c": 8.833, "alpha": 97.54, "beta": 93.21, "gamma": 89.12}, "sites": [["K", "2i", 0.2539, 0.3332, 0.2995], ["Eu", "2i", 0.2077, 0.196, 0.7751], ["S", "2i", 0.2573, 0.8176, 0.4379], ["S", "2i", 0.2609, 0.7233, 0.947], ["O", "2i", 0.0462, 0.6821, 0.432], ["O", "2i", 0.1077, 0.6787, 0.0703], ["O", "2i", 0.1807, 0.9618, 0.3335], ["O", "2i", 0.1705, 0.9044, 0.8905], ["O", "2i", 0.2477, 0.5609, 0.8197], ["O", "2i", 0.3145, 0.9116, 0.5942], ["O", "2i", 0.4747, 0.7042, 0.3823], ["O", "2i", 0.4816, 0.2514, 0.9933]], "relaxed_in": "r²SCAN", "starting_structure": "a guess, made by putting other elements into another crystal's structure, and relaxing or resizing it with learned potentials"}, "ground_state": {"method": "r²SCAN", "program": "dft", "energy_above_hull_meV_per_atom": 0, "band_gap_eV": 0.42, "magnetic_order": "ferromagnetic", "kind_of_order_is_decided_in_this_method": false}, "notes_on_the_results": {"notes": ["Both edges belong to the majority spin.", "The remaining notes are on the crystal's structure and ground state.", "Its Eu has a moment of about 6 μB, which marks it as trivalent, or nearly so. The real trivalent ion has no moment in its ground state, since its orbital moment, which is left out here, cancels its spin. r²SCAN also puts its one empty majority-spin 4f level at or just above the Fermi level, which closes any real gap or makes it far too narrow.", "The magnetic order is undecided, since the lowest states are too close to rank with confidence."]}, "run_times": {"this_property": ["HSE06 single point with band energies (24 atoms, 24 k-points, bands at 5 k-points, spin-polarised): 2.8 min on 16 vCPUs (Intel Xeon)."]}}